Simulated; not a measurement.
{"formula": "La7C3I10", "space_group": "P-1", "property": "relaxed structure and formation energy", "method": {"name": "r²SCAN+rVV10", "program": "our DFT code"}, "notes": ["A learned potential took the relaxation's first steps, and DFT finished it. No distortion of lower symmetry was looked for, except any that an order of spins or orbitals brings, so the crystal may be unstable against one.", "The values with spin–orbit coupling rest on a further run, with no atom moved and the spins started along c. All the others leave it out. In our tests on six compounds, our DFT code and VASP differed by 0.01 eV per atom on average in the coupling's effect on the formation energy.", "The hull is built from a list of measured and predicted phases of these elements, in the same method. Most of those were relaxed by a learned potential and then loosely by DFT, which in a few left the potential's cell as it was.", "The states at the Fermi level are averaged over about 0.1 eV.", "A label such as La1 counts that element's sites, in the structure's order.", "The formation energy is relative to double hcp La, graphite and solid I₂.", "Our list of phases has no other structure of this formula, so none was compared.", "Without a U, r²SCAN+rVV10 can turn an insulating oxide or halide with moments into a metal.", "r²SCAN+rVV10 can give a metal moments that are too large, or that the real one lacks, and can choose the wrong order."], "caution": "Some of these results are doubtful; see the notes after them.", "structure": {"cell": {"a": 9.773, "b": 11.782, "c": 14.041, "alpha": 79.46, "beta": 71.25, "gamma": 65.85}, "sites": [["La", "2i", 0.038, 0.2927, 0.3097], ["La", "2i", 0.1202, 0.5753, 0.3606], ["La", "2i", 0.2448, 0.4515, 0.0789], ["La", "2i", 0.3292, 0.746, 0.1009], ["La", "2i", 0.3681, 0.2211, 0.4161], ["La", "2i", 0.4487, 0.6154, 0.8238], ["La", "2i", 0.4572, 0.0776, 0.1639], ["C", "2i", 0.2542, 0.3877, 0.2775], ["C", "2i", 0.3319, 0.2734, 0.2317], ["C", "2i", 0.4613, 0.5572, 0.0227], ["I", "2i", 0.0054, 0.2769, 0.8307], ["I", "2i", 0.0654, 0.149, 0.5237], ["I", "2i", 0.1047, 0.5787, 0.8784], ["I", "2i", 0.1446, 0.0215, 0.2246], ["I", "2i", 0.2102, 0.8949, 0.907], ["I", "2i", 0.221, 0.4524, 0.5702], ["I", "2i", 0.3093, 0.7497, 0.6225], ["I", "2i", 0.351, 0.1969, 0.957], ["I", "2i", 0.4324, 0.6336, 0.3057], ["I", "2i", 0.4538, 0.0707, 0.6372]], "relaxed_in": "r²SCAN+rVV10", "before_relaxation": {"source": "a calculated one from the Materials Project", "space_group": "P-1", "cell": {"a": 9.867, "b": 11.921, "c": 14.191, "alpha": 79.48, "beta": 71.31, "gamma": 65.88}, "sites": [["La", "2i", 0.0402, 0.2933, 0.3078], ["La", "2i", 0.1225, 0.572, 0.3585], ["La", "2i", 0.2463, 0.4506, 0.0786], ["La", "2i", 0.3308, 0.7429, 0.0999], ["La", "2i", 0.3681, 0.2231, 0.4141], ["La", "2i", 0.4501, 0.6152, 0.8249], ["La", "2i", 0.456, 0.0796, 0.1653], ["C", "2i", 0.2548, 0.3871, 0.2763], ["C", "2i", 0.3319, 0.2736, 0.2311], ["C", "2i", 0.4615, 0.5566, 0.0226], ["I", "2i", 0.0014, 0.28, 0.8311], ["I", "2i", 0.0645, 0.1564, 0.5218], ["I", "2i", 0.1047, 0.5791, 0.8783], ["I", "2i", 0.1472, 0.0227, 0.2243], ["I", "2i", 0.2143, 0.8926, 0.9081], ["I", "2i", 0.2177, 0.4532, 0.5687], ["I", "2i", 0.3117, 0.7469, 0.6252], ["I", "2i", 0.3563, 0.1951, 0.9578], ["I", "2i", 0.4296, 0.6324, 0.3035], ["I", "2i", 0.456, 0.0668, 0.6365]]}}, "values": {"formation_energy_eV_per_atom": -1.459, "energy_above_hull_meV_per_atom": 0, "cohesive_energy_eV_per_atom": 4.82, "band_gap_eV": 0.0, "states_at_fermi_level_per_eV_per_atom": 0.21, "unenhanced_sommerfeld_coefficient_mJ_per_K2_per_mol_of_atoms": 0.49, "density_g_per_cm3": 5.42, "volume_Å3_per_atom": 34.86, "magnetic_order": "ferromagnetic", "kind_of_order_is_decided_in_this_method": false, "net_moment_μB_per_formula_unit": 0.36, "formation_energy_with_spin_orbit_eV_per_atom": -1.448, "band_gap_with_spin_orbit_eV": 0.0, "dimensions_of_bonding": 3, "is_polar": false, "nearest_neighbours_Å": {"C–C": 1.4, "La–C": 2.34, "La–I": 3.17}, "neighbours": {"La1 and La5": "2 C at 2.65 to 2.66 Å (31° apart), 5 I at 3.17 to 3.45 Å and 4 La at 3.71 to 3.96 Å", "La2, La4 and La7": "1 C at 2.34 to 2.36 Å and 5 I at 3.19 to 3.47 Å [LaCI₅ octahedron, uneven bonds, angles 81 to 99°]", "La3": "4 C at 2.72 to 2.79 Å, 4 I at 3.30 to 3.43 Å and 2 La at 3.43 and 3.84 Å", "La6": "4 C (3 at 2.78 and 1 at 2.79 Å), 4 I at 3.32 to 3.39 Å and 2 La at 3.43 and 3.85 Å", "C1, C2 and C3": "1 C at 1.40 Å and 5 La (1 at 2.34 to 2.36 and 4 at 2.65 to 2.79 Å)", "I1, I5 and I9": "3 La at 3.21 to 3.33 Å", "I2 and I10": "3 La at 3.19 to 3.45 Å", "I3 and I8": "4 La at 3.22 to 3.44 Å", "I4 and I7": "3 La at 3.17 to 3.47 Å", "I6": "4 La (2 at 3.30 and 2 at 3.34 Å)"}, "lowest_mixture_of_other_formulas": [{"formula": "La10C4I15", "space_group": "P-1", "share_of_atoms": 0.725, "formation_energy_eV_per_atom": -1.485, "structure_is_from": "the Materials Project"}, {"formula": "La4C2I5", "space_group": "C2/m", "share_of_atoms": 0.275, "formation_energy_eV_per_atom": -1.391, "structure_is_from": "the Materials Project"}], "energy_above_that_mixture_meV_per_atom": 0}, "notes_on_the_results": {"notes": ["Its formula gives only the ratio of its atoms. Judged by their distances, some form C2 groups.", "Its moments are too faint for the states to be ranked, so the kind of order isn't decided.", "Through its 1 to 4 C and 4 to 5 I, each La shares faces with 0 to 3 La, edges with 5 to 8 La, and corners with 0 to 4 La.", "The relaxed crystal is itself among the listed phases, one from the Materials Project, and the Materials Project or the COD lists a sample in its space group.", "Its states at the Fermi level have no value with spin–orbit coupling, since the ground state and the further runs with it and without it don't all have the same net moment, which may or may not be the coupling's doing."], "on_the_method": {"known_error": "On compounds with a large volume per atom in our tests, it missed measured formation enthalpies by 0.06 eV per atom and volumes by 1.7% on average. Its competing phases and elements may have used any of our builds. Put on one zero, their energies agreed within 0.13 meV per atom in nine of ten, but about one magnetic run in fifty ended in another state."}}, "run_times": {"relaxation_and_ground_state": ["The learned potential PET-MAD, first guess at the structure, which DFT may not use (40 atoms): 15 s on 4 vCPUs (AMD EPYC).", "Our DFT code, r²SCAN+rVV10 single point, 13 runs: from 21 s (40 atoms, 18 k-points, light settings) to 5.1 min (40 atoms, 18 k-points, spin-polarised, light settings) on 16 vCPUs, summing to 22 min.", "Our DFT code, r²SCAN+rVV10 relaxation (40 atoms, 40 k-points, spin-polarised, 7 steps): 5.7 min on 16 vCPUs (AMD EPYC).", "Our DFT code, r²SCAN+rVV10 single point with band energies, 4 runs (40 atoms, 75 k-points, spin-polarised): from 4.3 min (bands at 45 k-points) to 7.8 min (bands at 116 k-points) on 16 vCPUs (AMD EPYC), summing to 21 min.", "Our DFT code, r²SCAN+rVV10 single point with density of states (40 atoms, 18 k-points, 144-point k-mesh for the density of states, spin-polarised): 8.0 min on 16 vCPUs (Intel Xeon).", "Our DFT code, r²SCAN+rVV10+SOC single point with density of states (40 atoms, 18 k-points, 144-point k-mesh for the density of states): 32 min on 16 vCPUs (Intel Xeon).", "Together these used 24 vCPU-hours."]}}